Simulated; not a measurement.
{"formula": "CrMnRuGe", "space_group": "I-4m2", "property": "Mössbauer parameters", "of": {"nucleus": "99Ru"}, "method": {"name": "r²SCAN", "program": "dft", "known_error": "In our tests its isomer shifts missed 11 measured ones by 0.06 mm/s on average, of a range of 1.9."}, "notes": ["The parameters are for atoms at rest. Velocities are for the γ ray of 89.4 keV. The coupling is eQVzz, for the excited level's tabulated quadrupole moment Q of +231 mb (Stone, IAEA, INDC(NDS)-0833, 2021).", "The hyperfine field rests on the calculated magnetic order, leaves out its orbital and dipolar parts, which can be as large, and isn't given as a value. In our tests on two oxides, with parallel spins, it was 0.9 and 2.9 times the measured one.", "The isomer shift is against Ru metal, from the density at the nucleus by a straight line that is fitted to the measured shifts of 11 sites. Four of those are complex ions, which we calculated in salts of our own choice. We haven't compared this nucleus's calculated couplings with measured ones.", "The gradients are those of the magnetic state, whose order, uneven filling of the orbitals or slight distortion can give a site a gradient or an asymmetry that the structure's symmetry forbids.", "The remaining notes are on the crystal's structure and ground state.", "r²SCAN puts the magnetic metals Cr, Fe and Co too low in energy beside many of their compounds, so one that has been made can seem unstable, most of all where that element is among its competing phases.", "r²SCAN can give a metal moments that are too large, or that the real one lacks, and can choose the wrong order."], "structure": {"cell": {"a": 3.767, "c": 7.716}, "sites": [["Cr", "2a", 0, 0, 0], ["Mn", "2c", 0, 0.5, 0.25], ["Ru", "2d", 0, 0.5, 0.75], ["Ge", "2b", 0, 0, 0.5]], "relaxed_in": "r²SCAN", "starting_structure": "a calculated one from the Open Quantum Materials Database"}, "values": {"sites": {"Ru": {"isomer_shift_mm_per_s": -0.33, "quadrupole_coupling_mm_per_s": -0.21, "Vzz_1e21_V_per_m2": -2.7, "asymmetry": 0.0, "Vzz_axis": "along c", "contact_hyperfine_field_T": null}}}, "ground_state": {"method": "r²SCAN", "program": "dft", "energy_above_hull_meV_per_atom": 40, "magnetic_order": "ferrimagnetic"}, "notes_on_the_results": {"notes": ["At Ru the calculation gives a contact hyperfine field of −14.8 T, counted as positive along the crystal's net spin moment.", "By Löwdin's projections, Ru's d orbitals hold 7.53 electrons, and dxy + dx²−y² − (dxz + dyz)/2 − dz² is +0.01, with z along the axis of Vzz. These counts move charge from anions to cations, so they compare only between sites with like neighbours, and to about 0.03 electron. A positive imbalance makes Vzz more positive, but uneven p orbitals, which aren't counted, often outweigh it.", "The remaining notes are on the crystal's structure and ground state.", "The crystal's relaxation began in space group F-43m with 4 atoms in the primitive cell, and didn't keep that symmetry."]}, "run_times": {"this_property": ["r²SCAN single point with electric field gradients, 2 runs (8 atoms, spin-polarised): 17 min (1,690 k-points) and 19 min (3,584 k-points) on 4 vCPUs (Intel Xeon).", "r²SCAN single point (8 atoms, 800 k-points, spin-polarised): 4.5 min on 4 vCPUs (Intel Xeon).", "Together these used 2.7 vCPU-hours."]}}